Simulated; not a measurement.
{"film": "amorphous In–Ga–Zn oxide (In:Ga:Zn = 3:2:1)", "defect": "an oxygen vacancy", "method": "Plane-wave PAW DFT in VASP 6.6.1, with the potentials In_d, Ga_d_GW, Zn, O and H, at 450 eV, in a periodic amorphous cell of about 72 metal atoms, made self-consistent at the one k-point (¼, ¼, ¼). Each run begins with a rough one in PBEsol, which in a charged cell gives a BRMIX warning, as it starts from neutral atoms. Every run is a single point at a structure that r²SCAN relaxed in our DFT code, in a cell that a learned potential had quenched. A defect's structure is a minimum from a search about one site. It needn't be the lowest there, nor its charge the stable one. The cell has one defect for about 100 O, and a uniform background cancels any charge. Its O are matched to the perfect film's by the least movement, which also names any vacant site, and a distance from the defect is from the nearest of that site and its H. The O K edge is the absorption of X-rays by one O's 1s electron, in the dipole approximation, as the mean of three polarisations. The cell is made self-consistent, without spin, with a whole 1s electron or half of one taken from that O and from the cell, in the meta-GGA r²SCAN or LAK. With that density held, the empty levels are found at four special k-points. A line's energy is its level, plus the cost in total energy of the whole hole in the same functional, plus one constant for each method, which puts crystalline ZnO's highest peak at 537.6 eV, the median of seven published spectra, which span 1.1 eV. Lines are Gaussians, 1 eV wide at half height, and there are no vibrations or excitations of a second electron. Everything is for 528 to 548 eV. The edge is where the cross-section first reaches 0.25 Mb, the mean energy is weighted by it, and a peak is a maximum that stands out by 3% of the highest. An initial-state shift is the depth of r²SCAN's 1s level with no hole, less the mean in the perfect cell. For that, the levels of the half of the atoms that lie furthest from the defect are aligned with the perfect cell's. The O is the hydroxyl's, or at a vacancy the one within 4 Å whose level the vacancy changes most, up or down. It's compared with the O at the same site of the perfect film. A film's spectrum would be the mean over all its O. The initial-state shifts aren't corrected for the charged defect's periodic images or background. In, Ga and Zn count as bonded to O within 2.65, 2.35 and 2.5 Å, and to H within 2.45, 2.2 and 2.25, and H to O within 1.3.", "film's_making": "The film is modelled by 8 cubic, periodic and stoichiometric cells of 174 atoms, with no surface and no hydrogen of their own. A learned potential cooled each from a melt, at 10 K/ps from 1,900 to 700 K, at no pressure. r²SCAN relaxed the cells to zero pressure, though a cube keeps a shear stress of about 1 GPa, and aged them: it put a vacancy (neutral, and +2) or a proton at each O, or a hydride beside each metal atom, relaxed, undid that and relaxed again, and kept any form that was over 0.04 eV lower with no O–O or metal–metal bond. A wider search can still find lower ones. A sputtered or ALD film isn't made so, and its structure may differ.", "known_errors": "At three sites in r²SCAN with a whole hole, a 3×3×3 mesh in place of the four k-points changed the cross-section by 1% on average, and moved the edge and peaks by at most 0.1 eV, though a faint peak can come or go. No larger cell was tried, and no second code has repeated a spectrum.", "lab_check": "Six measured peaks of crystalline β-Ga₂O₃, In₂O₃ and Mg(OH)₂ were compared with our nearest ones. On the scale that we had fixed beforehand, from the highest peaks of ZnO and MgO, r²SCAN's with a whole hole were 1.0 eV off on average, or 30% of the peaks' spacing, which misses our bar of 15%. That matched different peaks of MgO, so after seeing the spectra we set the scale here on ZnO alone. On it the miss is 0.5 eV (15%) with a whole hole in either functional, which is no fresh test. Half a hole does as well on the oxides, but gives no separate first peak in the hydroxide. The heights weren't checked, and we found no measured spectrum of a film like these or of a defect.", "series": "O K edges: oxygen vacancies in amorphous In–Ga–Zn oxide (In:Ga:Zn = 3:2:1)", "cell": {"name": "cell 8, site 126", "atoms_with_no_defect": "In36 Ga24 Zn12 O102", "side_Å": 13.08, "film's_density_g/cm³": 6.15}, "charge": "+2", "metals_about_the_vacant_site_in_the_perfect_film": "InGa2", "atoms_within_4_Å_of_the_defect_or_described_below,_by_their_numbers_in_this_cell,_xyz_in_Å": "the vacant site: 0.00 0.00 0.00; O 147: -0.45 -1.10 1.79; In 15: 1.20 -1.74 0.64; Ga 50: -1.60 0.39 1.75; O 135: -1.88 1.88 0.73; O 151: 2.65 -1.18 -0.78; O 131: 0.85 2.06 2.17; O 75: -1.18 -0.04 -2.93; O 74: 2.20 -0.60 2.20; O 171: 2.63 1.78 -0.01; Ga 36: 2.41 1.23 1.69; O 93: -3.20 -0.40 1.26; O 80: 1.70 0.49 -3.12; O 97: 0.97 -3.46 -0.67; O 99: -1.32 -2.73 -2.17; In 19: 3.21 0.78 -1.73; Ga 56: 0.07 1.08 -3.60; O 170: -1.26 0.83 3.52; In 27: 0.68 -0.72 3.71; In 11: -3.72 1.31 -0.17", "O": "atom 135", "is": "the most changed O within 4 Å", "neighbours_(and_how_many_O_each_metal_has)": "Ga at 1.82 Å (4 O), In at 2.11 Å (5 O), In at 2.12 Å (6 O)", "from_the_defect_Å": 2.75, "in_the_perfect_film": "Ga at 1.88 Å (5 O), In at 2.08 Å (5 O), In at 2.10 Å (6 O)", "moved_from_there_Å": 0.1, "initial-state_shift_in_r²SCAN_eV": 0.0, "of_which_the_change_from_the_perfect_film_eV": 0.44, "absorption_in_the_perfect_film": {"cross-section_in_Mb_at_every_0.5_eV_from_528_eV": {"r²SCAN, whole hole": "0.00 0.00 0.00 0.00 0.01 0.04 0.09 0.21 0.38 0.57 0.79 0.84 0.72 0.62 0.67 0.78 0.77 0.70 0.65 0.70 0.79 0.73 0.64 0.64 0.73 0.75 0.64 0.50 0.40 0.39 0.41 0.41 0.40 0.39 0.37 0.37 0.36 0.31 0.27 0.27 0.29", "r²SCAN, half a hole": "0.00 0.00 0.00 0.01 0.03 0.07 0.14 0.24 0.35 0.56 0.78 0.84 0.70 0.62 0.73 0.90 0.88 0.75 0.74 0.81 0.81 0.78 0.72 0.74 0.93 1.08 0.95 0.67 0.52 0.50 0.51 0.52 0.50 0.47 0.46 0.44 0.39 0.33 0.32 0.33 0.36", "LAK, whole hole": "0.00 0.00 0.00 0.00 0.01 0.04 0.10 0.22 0.38 0.56 0.78 0.83 0.73 0.66 0.70 0.75 0.72 0.67 0.63 0.69 0.74 0.67 0.59 0.60 0.69 0.73 0.64 0.51 0.42 0.41 0.41 0.39 0.38 0.37 0.35 0.36 0.35 0.31 0.27 0.27 0.29"}, "peaks_in_eV_(and_Mb)": {"r²SCAN, whole hole": "533.3 (0.85), 535.7 (0.79), 538.0 (0.79), 540.3 (0.76)", "r²SCAN, half a hole": "533.3 (0.84), 535.7 (0.91), 537.6 (0.81), 540.5 (1.08)", "LAK, whole hole": "533.3 (0.84), 535.6 (0.75), 537.9 (0.74), 540.4 (0.74)"}, "edge_eV": {"r²SCAN, whole hole": 531.62, "r²SCAN, half a hole": 531.54, "LAK, whole hole": 531.6}, "mean_energy_eV": {"r²SCAN, whole hole": 538.59, "r²SCAN, half a hole": 538.87, "LAK, whole hole": 538.56}}, "absorption_with_the_defect": {"cross-section_in_Mb_at_every_0.5_eV_from_528_eV": {"r²SCAN, whole hole": "0.00 0.00 0.00 0.00 0.00 0.02 0.07 0.16 0.30 0.48 0.71 1.07 1.25 1.02 0.82 0.85 0.86 0.72 0.58 0.57 0.59 0.52 0.44 0.37 0.39 0.51 0.60 0.57 0.48 0.42 0.42 0.41 0.36 0.32 0.34 0.36 0.38 0.40 0.39 0.37 0.36", "r²SCAN, half a hole": "0.00 0.00 0.00 0.00 0.02 0.05 0.10 0.19 0.28 0.39 0.60 0.88 1.11 1.11 0.98 1.06 1.20 0.96 0.76 0.76 0.75 0.66 0.53 0.45 0.49 0.64 0.73 0.66 0.57 0.54 0.54 0.49 0.43 0.42 0.42 0.42 0.45 0.44 0.42 0.41 0.39", "LAK, whole hole": "0.00 0.00 0.00 0.00 0.00 0.03 0.08 0.17 0.33 0.49 0.72 1.10 1.24 1.01 0.83 0.83 0.79 0.64 0.53 0.55 0.55 0.49 0.41 0.36 0.39 0.51 0.59 0.55 0.46 0.41 0.42 0.41 0.35 0.32 0.34 0.36 0.37 0.38 0.37 0.35 0.34"}, "peaks_in_eV_(and_Mb)": {"r²SCAN, whole hole": "533.9 (1.25), 535.8 (0.87), 541.1 (0.61), 546.5 (0.40)", "r²SCAN, half a hole": "534.2 (1.14), 535.9 (1.21), 541.0 (0.73)", "LAK, whole hole": "533.9 (1.25), 541.0 (0.59), 546.4 (0.38)"}, "edge_eV": {"r²SCAN, whole hole": 531.84, "r²SCAN, half a hole": 531.82, "LAK, whole hole": 531.77}, "mean_energy_eV": {"r²SCAN, whole hole": 538.47, "r²SCAN, half a hole": 538.71, "LAK, whole hole": 538.41}}, "change_from_the_perfect_film_eV": {"edge": {"r²SCAN, whole hole": 0.22, "r²SCAN, half a hole": 0.28, "LAK, whole hole": 0.18}, "mean energy": {"r²SCAN, whole hole": -0.12, "r²SCAN, half a hole": -0.16, "LAK, whole hole": -0.15}}, "run_times": ["r²SCAN ground state, with core levels and field gradients, in VASP, 2 runs (173 to 174 atoms): 581 to 703 s each on 16 vCPUs (Intel Xeon).", "r²SCAN single point with a core hole, and its absorption at that density, in VASP, 2 runs (173 to 174 atoms): 1,625 to 3,149 s each on 16 vCPUs (AMD EPYC, Intel Xeon).", "r²SCAN single point with half a core hole, and its absorption at that density, in VASP, 2 runs (173 to 174 atoms): 2,978 to 3,232 s each on 16 vCPUs (AMD EPYC, Intel Xeon).", "LAK single point with a core hole, and its absorption at that density, in VASP, 2 runs (173 to 174 atoms): 1,562 to 1,979 s each on 16 vCPUs (AMD EPYC).", "LAK ground state, with core levels and field gradients, in VASP, 2 runs (173 to 174 atoms): 724 to 873 s each on 16 vCPUs (AMD EPYC, Intel Xeon)."]}